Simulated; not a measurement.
{"formula": "SnGeS3", "space_group": "P2_1/c", "property": "the gap in a hybrid made for molecules, with unscreened exchange at long range", "method": {"name": "a long-range corrected hybrid, starting from the crystal as relaxed in r²SCAN+rVV10", "program": "dft", "settings": {"hybrid": "CAM-B3LYP"}, "run_in": "CAM-B3LYP", "as_run": ["The DFT code calculated the crystal as relaxed in r²SCAN+rVV10, with no atom moved, in CAM-B3LYP, which has 19% exact exchange at short range and 65% at long range, with parameters fitted to molecules."], "in_general": "CAM-B3LYP (Yanai et al., 2004) and LC-ωPBE (Vydrov and Scuseria, 2006) lack a crystal's screening. Spin–orbit coupling and zero-point motion are left out. Allowing for those, in our tests CAM-B3LYP's gaps were 1 to 3 eV too wide in semiconductors and main-group oxides, and LC-ωPBE's 4 to 5, reaching 5 and 7 with partly filled d shells. CAM-B3LYP was within about 1 eV in alkali halides and alkaline-earth fluorides. The DFT code gives the levels and the moments. Our own scripts find the band edges, taking levels between the k-mesh's points from a like hybrid of shorter range."}, "notes": ["The DFT code calculated the crystal as relaxed in r²SCAN+rVV10, with no atom moved, in CAM-B3LYP, which has 19% exact exchange at short range and 65% at long range, with parameters fitted to molecules."], "values": {"band_gap_by_CAM-B3LYP_in_eV": 4.79}, "structure": {"cell": {"a": 7.312, "b": 10.14, "c": 6.849, "beta": 105.2}, "sites": [["Sn", "4e", 0.1234, 0.0802, 0.2743], ["Ge", "4e", 0.3177, 0.7093, 0.4966], ["S", "4e", 0.0529, 0.6769, 0.9196], ["S", "4e", 0.2225, 0.5054, 0.415], ["S", "4e", 0.4907, 0.2159, 0.6873]], "relaxed_in": "r²SCAN+rVV10", "starting_structure": "a measured one from the Crystallography Open Database"}, "notes_on_the_results": {"notes": ["Band gap (CAM-B3LYP): 4.79 eV, indirect, from the zone-boundary point k = (0.5, 0, 0) to Γ. The least direct gap is 4.97 eV, at a point near k = (0.28, 0, 0.03). r²SCAN+rVV10's own gap is 1.64 eV, and its least direct gap is 1.85 eV. Here k is in the reciprocal axes of the conventional cell."]}, "run_times": {"this_calculation": ["CAM-B3LYP single point (20 atoms, 24 k-points): 49 s on 32 vCPUs (AMD EPYC).", "The DFT code, double-range-separated hybrid single point with band energies (20 atoms, 24 k-points, bands at 4 k-points): 2.1 min on 32 vCPUs (AMD EPYC).", "Together these used 94 vCPU-minutes."]}}